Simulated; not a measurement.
{"series": "Ions by the loss of F from SiHₙF, in the gas", "what_changes": "the number of H ligands, n", "about": "These values are gathered from the members' own records, and the series may have further members that aren't given here. A pair of members is compared in the methods that have both. The methods disagree on it if two put it in opposite orders, each by more than any stated margin, and it's otherwise too close to tell if one is within that margin. Signs are counted likewise. A percentage is null where the mean size is within the margin. Agreement between methods doesn't show that they're right.", "quantities": [{"quantity": "the threshold at 0 K of dissociative attachment, with the electron on what is lost, in eV", "methods_and_checks": ["A threshold is the least energy that an electron has to bring for the parts at rest, with no barrier or resonance calculated, and a negative one means that the step gives out energy. Single points in PySCF, in a triple-zeta basis with diffuse functions (quadruple zeta for CCSD(T)), on ωB97X-D3(BJ) structures, with a shared spin–orbit shift and, unless the value is vertical, zero-point energy. A member may never have been made. Each ion has the lowest form that any start reached. Other isomers weren't searched for, and may lie lower. Thresholds of attachment aren't checked against measurements."], "members": [{"member": "e⁻ + SiF → Si + F⁻", "ωB97M-V": 2.8, "PBE0-D3(BJ)": 2.72, "r²SCAN-D4": 2.75, "B2GP-PLYP-D3(BJ)": 2.68, "CCSD(T)": 2.7}, {"member": "e⁻ + SiHF → SiH + F⁻", "ωB97M-V": 2.88, "PBE0-D3(BJ)": 2.73, "r²SCAN-D4": 2.76, "B2GP-PLYP-D3(BJ)": 2.75, "CCSD(T)": 2.82}, {"member": "e⁻ + SiH2F → SiH2 + F⁻", "ωB97M-V": 1.92, "PBE0-D3(BJ)": 2.2, "r²SCAN-D4": 2.38, "B2GP-PLYP-D3(BJ)": 2.08, "CCSD(T)": 2.02}, {"member": "e⁻ + SiH3F → SiH3 + F⁻", "ωB97M-V": 3.11, "PBE0-D3(BJ)": 2.95, "r²SCAN-D4": 2.96, "B2GP-PLYP-D3(BJ)": 3.04, "CCSD(T)": 3.1}], "agreement": {"margin": 0.05, "all methods": {"on_each_member's_sign": {"agree": 4, "disagree": 0}, "on_each_pair's_order": {"agree": 5, "disagree": 0, "too_close_to_tell": 1}}, "PBE0-D3(BJ) against ωB97M-V": {"on_each_member's_sign": {"agree": 4, "disagree": 0}, "on_each_pair's_order": {"agree": 5, "disagree": 0, "too_close_to_tell": 1}, "mean_difference": -0.0275, "mean_absolute_difference_as_percent_of_the_mean_size": 6.3, "mean_absolute_difference_in_changes_between_members_as_percent_of_their_mean_size": 38.1}, "r²SCAN-D4 against ωB97M-V": {"on_each_member's_sign": {"agree": 4, "disagree": 0}, "on_each_pair's_order": {"agree": 5, "disagree": 0, "too_close_to_tell": 1}, "mean_difference": 0.035, "mean_absolute_difference_as_percent_of_the_mean_size": 7.3, "mean_absolute_difference_in_changes_between_members_as_percent_of_their_mean_size": 52.1}, "B2GP-PLYP-D3(BJ) against ωB97M-V": {"on_each_member's_sign": {"agree": 4, "disagree": 0}, "on_each_pair's_order": {"agree": 6, "disagree": 0}, "mean_difference": -0.04, "mean_absolute_difference_as_percent_of_the_mean_size": 4.5, "mean_absolute_difference_in_changes_between_members_as_percent_of_their_mean_size": 25.2}, "CCSD(T) against ωB97M-V": {"on_each_member's_sign": {"agree": 4, "disagree": 0}, "on_each_pair's_order": {"agree": 6, "disagree": 0}, "mean_difference": -0.0175, "mean_absolute_difference_as_percent_of_the_mean_size": 2.5, "mean_absolute_difference_in_changes_between_members_as_percent_of_their_mean_size": 17.8}}}, {"quantity": "the threshold at 0 K of dissociative ionisation, in eV", "methods_and_checks": ["A threshold is the least energy that an electron has to bring for the parts at rest, with no barrier or resonance calculated, and a negative one means that the step gives out energy. Single points in PySCF, in a triple-zeta basis with diffuse functions (quadruple zeta for CCSD(T)), on ωB97X-D3(BJ) structures, with a shared spin–orbit shift and, unless the value is vertical, zero-point energy. A member may never have been made. Each ion has the lowest form that any start reached. Other isomers weren't searched for, and may lie lower. The check that follows covers only the members that are marked as within it. On 16 measured thresholds of dissociative ionisation (of halomethanes, three hydrides and three carbonyls), ωB97M-V is off by a mean of 0.25 eV (2.1%), which passes the limit of 3% that was set beforehand, as do its trends."], "members": [{"member": "e⁻ + SiF → Si⁺ + F + 2 e⁻", "ωB97M-V": 14.03, "PBE0-D3(BJ)": 14.14, "r²SCAN-D4": 14.33, "B2GP-PLYP-D3(BJ)": 14.03, "CCSD(T)": 14.16}, {"member": "e⁻ + SiHF → SiH⁺ + F + 2 e⁻", "ωB97M-V": 13.95, "PBE0-D3(BJ)": 14.03, "r²SCAN-D4": 14.26, "B2GP-PLYP-D3(BJ)": 13.97, "CCSD(T)": 14.08}, {"member": "e⁻ + SiH2F → SiH2⁺ + F + 2 e⁻", "ωB97M-V": 14.3, "PBE0-D3(BJ)": 14.35, "r²SCAN-D4": 14.54, "B2GP-PLYP-D3(BJ)": 14.34, "CCSD(T)": 14.47}, {"member": "e⁻ + SiH3F → SiH3⁺ + F + 2 e⁻", "ωB97M-V": 14.42, "PBE0-D3(BJ)": 14.4, "r²SCAN-D4": 14.59, "B2GP-PLYP-D3(BJ)": 14.41, "CCSD(T)": 14.54}], "agreement": {"margin": 0.05, "all methods": {"on_each_member's_sign": {"agree": 4, "disagree": 0}, "on_each_pair's_order": {"agree": 5, "disagree": 0, "too_close_to_tell": 1}}, "PBE0-D3(BJ) against ωB97M-V": {"on_each_member's_sign": {"agree": 4, "disagree": 0}, "on_each_pair's_order": {"agree": 5, "disagree": 0, "too_close_to_tell": 1}, "mean_difference": 0.055, "mean_absolute_difference_as_percent_of_the_mean_size": 0.5, "mean_absolute_difference_in_changes_between_members_as_percent_of_their_mean_size": 25.0}, "r²SCAN-D4 against ωB97M-V": {"on_each_member's_sign": {"agree": 4, "disagree": 0}, "on_each_pair's_order": {"agree": 5, "disagree": 0, "too_close_to_tell": 1}, "mean_difference": 0.255, "mean_absolute_difference_as_percent_of_the_mean_size": 1.8, "mean_absolute_difference_in_changes_between_members_as_percent_of_their_mean_size": 28.6}, "B2GP-PLYP-D3(BJ) against ωB97M-V": {"on_each_member's_sign": {"agree": 4, "disagree": 0}, "on_each_pair's_order": {"agree": 6, "disagree": 0}, "mean_difference": 0.0125, "mean_absolute_difference_as_percent_of_the_mean_size": 0.1, "mean_absolute_difference_in_changes_between_members_as_percent_of_their_mean_size": 10.1}, "CCSD(T) against ωB97M-V": {"on_each_member's_sign": {"agree": 4, "disagree": 0}, "on_each_pair's_order": {"agree": 6, "disagree": 0}, "mean_difference": 0.138, "mean_absolute_difference_as_percent_of_the_mean_size": 1.0, "mean_absolute_difference_in_changes_between_members_as_percent_of_their_mean_size": 8.9}}}, {"quantity": "the threshold at 0 K of dissociative attachment, with the electron on what remains, in eV", "methods_and_checks": ["A threshold is the least energy that an electron has to bring for the parts at rest, with no barrier or resonance calculated, and a negative one means that the step gives out energy. Single points in PySCF, in a triple-zeta basis with diffuse functions (quadruple zeta for CCSD(T)), on ωB97X-D3(BJ) structures, with a shared spin–orbit shift and, unless the value is vertical, zero-point energy. A member may never have been made. Each ion has the lowest form that any start reached. Other isomers weren't searched for, and may lie lower. Thresholds of attachment aren't checked against measurements."], "members": [{"member": "e⁻ + SiF → Si⁻ + F", "ωB97M-V": 4.85, "PBE0-D3(BJ)": 4.5, "r²SCAN-D4": 4.52, "B2GP-PLYP-D3(BJ)": 4.78, "CCSD(T)": 4.64}, {"member": "e⁻ + SiHF → SiH⁻ + F", "ωB97M-V": 5.09, "PBE0-D3(BJ)": 4.61, "r²SCAN-D4": 4.59, "B2GP-PLYP-D3(BJ)": 4.96, "CCSD(T)": 4.91}, {"member": "e⁻ + SiH2F → SiH2⁻ + F", "ωB97M-V": 4.28, "PBE0-D3(BJ)": 4.18, "r²SCAN-D4": 4.29, "B2GP-PLYP-D3(BJ)": 4.41, "CCSD(T)": 4.3}, {"member": "e⁻ + SiH3F → SiH3⁻ + F", "ωB97M-V": 5.0, "PBE0-D3(BJ)": 4.86, "r²SCAN-D4": 4.98, "B2GP-PLYP-D3(BJ)": 5.15, "CCSD(T)": 5.07}], "agreement": {"margin": 0.05, "all methods": {"on_each_member's_sign": {"agree": 4, "disagree": 0}, "on_each_pair's_order": {"agree": 5, "disagree": 1}}, "PBE0-D3(BJ) against ωB97M-V": {"on_each_member's_sign": {"agree": 4, "disagree": 0}, "on_each_pair's_order": {"agree": 5, "disagree": 1}, "mean_difference": -0.267, "mean_absolute_difference_as_percent_of_the_mean_size": 5.6, "mean_absolute_difference_in_changes_between_members_as_percent_of_their_mean_size": 52.3}, "r²SCAN-D4 against ωB97M-V": {"on_each_member's_sign": {"agree": 4, "disagree": 0}, "on_each_pair's_order": {"agree": 5, "disagree": 1}, "mean_difference": -0.21, "mean_absolute_difference_as_percent_of_the_mean_size": 4.5, "mean_absolute_difference_in_changes_between_members_as_percent_of_their_mean_size": 71.3}, "B2GP-PLYP-D3(BJ) against ωB97M-V": {"on_each_member's_sign": {"agree": 4, "disagree": 0}, "on_each_pair's_order": {"agree": 5, "disagree": 1}, "mean_difference": 0.02, "mean_absolute_difference_as_percent_of_the_mean_size": 2.5, "mean_absolute_difference_in_changes_between_members_as_percent_of_their_mean_size": 40.3}, "CCSD(T) against ωB97M-V": {"on_each_member's_sign": {"agree": 4, "disagree": 0}, "on_each_pair's_order": {"agree": 5, "disagree": 1}, "mean_difference": -0.075, "mean_absolute_difference_as_percent_of_the_mean_size": 2.5, "mean_absolute_difference_in_changes_between_members_as_percent_of_their_mean_size": 40.3}}}]}